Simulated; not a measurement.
{"formula": "Rb3CeAc2Te6", "space_group": "C2/m", "property": "effective masses", "method": {"name": "r²SCAN+rVV10 without spin–orbit coupling or phonons, as the bare bands' conductivity masses, averaged over each edge's carriers at 300 K", "program": "The DFT code and BoltzTraP2 26.3.1"}, "notes": ["A carrier's mass is the harmonic mean over directions.", "The distance to the next band is the least at one k-point, among the states within 0.1 eV of the edge.", "A density-of-states mass is that of one band with both spins which would hold as many carriers.", "Spin–orbit coupling on its heavy atoms can change the masses markedly.", "The moments are held in their order, which a real crystal may have lost at 300 K. Another order, even of nearly the same energy, can halve or double a heavy mass.", "Values are capped at 50 mₑ. A heavier mass is only rough, and the interpolation's noise can make it far too light.", "Coordinates of k are in the reciprocal axes of the conventional cell.", "The remaining notes are on the crystal's structure and ground state.", "r²SCAN leaves the 4f electron of trivalent Ce at the Fermi level, which can make an insulator a metal. A partly filled 4f shell has several states in r²SCAN, and a calculation can end in one that is up to 0.1 eV per atom above the lowest.", "r²SCAN+rVV10 can choose the wrong magnetic order, or give one to a crystal that really has none."], "caution": "Some of these results are doubtful; see the notes after them.", "structure": {"cell": {"a": 8.296, "b": 14.369, "c": 8.875, "beta": 108.17}, "sites": [["Rb", "2a", 0, 0, 0], ["Rb", "4g", 0, 0.3311, 0], ["Ce", "2d", 0, 0.5, 0.5], ["Ac", "4h", 0, 0.1664, 0.5], ["Te", "4i", 0.2477, 0, 0.7143], ["Te", "8j", 0.2331, 0.338, 0.7136]], "relaxed_in": "r²SCAN+rVV10", "starting_structure": "a calculated one from the Alexandria database"}, "values": {"electron_mass_mₑ": 30, "electron_masses_by_direction_mₑ": {"along a": 21, "along b": 21, "normal to the ab plane": "over 50"}, "electron_density_of_states_mass_mₑ": 14, "effective_density_of_conduction_states_at_300_K_per_cm3": 1.4e+21, "conduction_bottom_at": "zone-boundary point k = (0, 1, 0.5)", "distance_to_the_next_conduction_band_of_its_spin_eV": 0.0, "distance_to_the_conduction_bottom_of_the_other_spin_eV": 0.27, "hole_mass_mₑ": "over 50", "hole_masses_by_direction_mₑ": {"at 19° from a": "over 50", "along b": "over 50", "at 19° from the normal to the ab plane": "over 50"}, "hole_density_of_states_mass_mₑ": 18, "effective_density_of_valence_states_at_300_K_per_cm3": 1.9e+21, "valence_top_at": "Γ", "distance_to_the_next_valence_band_of_its_spin_eV": 0.82, "distance_to_the_valence_top_of_the_other_spin_eV": 0.79}, "ground_state": {"method": "r²SCAN+rVV10", "program": "dft", "energy_above_hull_meV_per_atom": 3, "magnetic_order": "ferromagnetic", "kind_of_order_is_decided_in_this_method": false}, "notes_on_the_results": {"notes": ["Electrons, whose edge lies at the zone-boundary point k = (0, 1, 0.5): 20.6 mₑ along a, 20.8 along b and 210 normal to the ab plane, with a harmonic mean of 29.5. Their density-of-states mass, that of one band with both spins which would hold as many carriers as all their valleys do, is 14.4 mₑ. At the edge's own wavevector, the next band of its spin lies 0.04 eV higher. Among the states within 0.1 eV of the edge, that vertical distance falls to zero. The other spin's edge lies about 0.27 eV higher.", "The valence band comes within 0.02 eV of its top at the zone-boundary point k = (0, 1, 0.5) too.", "Holes, whose edge lies at Γ: 6400 mₑ at 19° from a, 7400 along b and 13000 at 19° from the normal to the ab plane, with a harmonic mean of 8200. Their band comes within 0.02 eV of that edge at the zone-boundary point k = (0, 1, 0.5), where the gap counts as direct. Their density-of-states mass, that of one band with both spins which would hold as many carriers as all their valleys do, is 17.7 mₑ. At the edge's own wavevector, the next band of its spin lies 0.82 eV lower. Among the states within 0.1 eV of the edge, that vertical distance is no smaller. The other spin's edge lies about 0.79 eV lower.", "HSE06 puts the conduction bottom at zone-boundary point k = (0, 1, 0), so the electrons' masses may differ from these.", "HSE06 puts the valence top in the other spin, so the holes' masses may differ from these.", "The gap of these bands, 1.08 eV, is well under HSE06's, 2.42, so their edges may be other states than the real ones, or have other shapes.", "The conduction band may be cerium's 4f, which r²SCAN misplaces.", "The remaining notes are on the crystal's structure and ground state.", "The magnetic order is undecided, since the lowest states are too close to rank with confidence. The spins lie 8.3 Å or more apart and hardly couple, so they would be paramagnetic at all but the lowest temperatures.", "Beside the open 4f shell of trivalent Ce, the gap in r²SCAN+rVV10 usually opens at the 4f levels, and one of this size was typically a third of HSE06's in our tests."], "on_the_method": {"known_error": "We have no test on magnets or on bands as narrow as its electrons' and holes', whose masses depend strongly on the functional, and whose real carriers often hop as small polarons."}}, "run_times": {"this_property": ["r²SCAN+rVV10 single point with band energies, 5 runs (12 atoms, 96 k-points, spin-polarised): from 89 s (bands at 38 k-points) to 8.6 min (bands at 320 k-points) on 16 vCPUs (Intel Xeon), summing to 21 min.", "BoltzTraP2, band interpolation and Boltzmann transport (12 atoms, 8 bands, 383 irreducible k-points): 5 s on 4 vCPUs (AMD EPYC).", "Together these used 5.5 vCPU-hours."]}}